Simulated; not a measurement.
{"series": "Core levels after adsorption of the compounds MCl4 on α-cristobalite SiO₂(101) with 4.9 F per nm²", "what_changes": "the central atom M", "about": "These values are gathered from the members' own records, and the series may have further members that aren't given here. A pair of members is compared in the methods that have both. The methods disagree on it if two put it in opposite orders, each by more than any stated margin, and it's otherwise too close to tell if one is within that margin. Signs are counted likewise. A percentage is null where the mean size is within the margin. Agreement between methods doesn't show that they're right.", "quantities": [{"quantity": "shift of the named atom's line from the free molecule's, in eV", "methods_and_checks": ["Plane-wave PAW DFT in VASP 6.6.1, as the difference of total energies with and without a core hole, corrected on a surface for the hole's periodic images. Each functional takes the same structure, which r²SCAN+rVV10 in our DFT code relaxed, mostly from a learned potential's proposal. Each element's binding energies are tied to one measured line, so the functionals' agreement on their size shows little, and it's their changes between members that test them. The runs have a frozen core, and on our test molecules r²SCAN's 2p shifts of Al, Si, P and S were on average 6 to 7% larger than all-electron PySCF's, by up to 0.6 eV, and some metals' were off by as large a share or more. A small shift whose initial- and final-state parts nearly cancel can be off by a larger one. A member with unlike atoms of an element gives the sort that its note names. Unless the quantity names an element, that atom can be of another element from one member to the next, as the one that binds comes first. Outside metals each face has its own zero, its vacuum level, so a change of binding energy between faces includes that of their potentials, and spectra wouldn't show it as it stands. Members can differ in their site and coverage, and their own records have the known errors."], "members": [{"member": "ZrCl4", "note": "3d5/2 of Zr in ZrCl4, bonded to 4 Cl, and to F of the surface; counted from free ZrCl4's Zr bonded to 4 Cl; its sort is unchecked against measurements", "r²SCAN": -0.58, "HSE06": -0.58, "PBEsol": -0.63}, {"member": "HfCl4", "note": "4f7/2 of Hf in HfCl4, bonded to 4 Cl, and to F of the surface; counted from free HfCl4's Hf bonded to 4 Cl; its sort is unchecked against measurements", "r²SCAN": -0.59, "HSE06": -0.58, "PBEsol": -0.64}], "agreement": {"margin": 0.1, "all methods": {"on_each_member's_sign": {"agree": 2, "disagree": 0}, "on_each_pair's_order": {"agree": 0, "disagree": 0, "too_close_to_tell": 1}}, "HSE06 against r²SCAN": {"on_each_member's_sign": {"agree": 2, "disagree": 0}, "on_each_pair's_order": {"agree": 0, "disagree": 0, "too_close_to_tell": 1}, "mean_difference": 0.005, "mean_absolute_difference_as_percent_of_the_mean_size": 0.9, "mean_absolute_difference_in_changes_between_members_as_percent_of_their_mean_size": null}, "PBEsol against r²SCAN": {"on_each_member's_sign": {"agree": 2, "disagree": 0}, "on_each_pair's_order": {"agree": 0, "disagree": 0, "too_close_to_tell": 1}, "mean_difference": -0.05, "mean_absolute_difference_as_percent_of_the_mean_size": 8.5, "mean_absolute_difference_in_changes_between_members_as_percent_of_their_mean_size": null}}}, {"quantity": "Cl 2p3/2 binding energy from the clean face's vacuum level, in eV", "methods_and_checks": ["Plane-wave PAW DFT in VASP 6.6.1, as the difference of total energies with and without a core hole, corrected on a surface for the hole's periodic images. Each functional takes the same structure, which r²SCAN+rVV10 in our DFT code relaxed, mostly from a learned potential's proposal. Each element's binding energies are tied to one measured line, so the functionals' agreement on their size shows little, and it's their changes between members that test them. The runs have a frozen core, and on our test molecules r²SCAN's 2p shifts of Al, Si, P and S were on average 6 to 7% larger than all-electron PySCF's, by up to 0.6 eV, and some metals' were off by as large a share or more. A small shift whose initial- and final-state parts nearly cancel can be off by a larger one. A member with unlike atoms of an element gives the sort that its note names. Unless the quantity names an element, that atom can be of another element from one member to the next, as the one that binds comes first. Outside metals each face has its own zero, its vacuum level, so a change of binding energy between faces includes that of their potentials, and spectra wouldn't show it as it stands. Members can differ in their site and coverage, and their own records have the known errors."], "members": [{"member": "ZrCl4", "note": "2p3/2 of Cl in ZrCl4, bonded to Zr; its sort is unchecked against measurements", "r²SCAN": 205.22, "HSE06": 205.24, "PBEsol": 205.21}, {"member": "HfCl4", "note": "2p3/2 of Cl in HfCl4, bonded to Hf; its sort is unchecked against measurements", "r²SCAN": 205.32, "HSE06": 205.34, "PBEsol": 205.31}], "agreement": {"margin": 0.1, "all methods": {"on_each_member's_sign": {"agree": 2, "disagree": 0}, "on_each_pair's_order": {"agree": 0, "disagree": 0, "too_close_to_tell": 1}}, "HSE06 against r²SCAN": {"on_each_member's_sign": {"agree": 2, "disagree": 0}, "on_each_pair's_order": {"agree": 0, "disagree": 0, "too_close_to_tell": 1}, "mean_difference": 0.02, "mean_absolute_difference_as_percent_of_the_mean_size": 0.0, "mean_absolute_difference_in_changes_between_members_as_percent_of_their_mean_size": null}, "PBEsol against r²SCAN": {"on_each_member's_sign": {"agree": 2, "disagree": 0}, "on_each_pair's_order": {"agree": 0, "disagree": 0, "too_close_to_tell": 1}, "mean_difference": -0.01, "mean_absolute_difference_as_percent_of_the_mean_size": 0.0, "mean_absolute_difference_in_changes_between_members_as_percent_of_their_mean_size": null}}}]}